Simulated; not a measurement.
{"formula": "Na2ZrTeSe2", "space_group": "C2/m", "property": "Bader charges", "method": {"name": "r²SCAN+rVV10, with Bader's analysis of the density", "program": "our DFT code", "known_error": "In our tests on over 100 crystals, our DFT code's and VASP's mean charges of an element differed by 0.01 e in the median, and by about 0.3 e at most, in perchlorates, where our DFT code's match a calculation with all the electrons."}, "notes": ["A Bader charge is not an oxidation state: in a salt it's usually smaller, and in an alloy it also counts how the atoms share the space.", "Our own script averages the atoms' charges, and gives any maximum of the density on a bond between two like atoms of a non-metal or metalloid to those atoms.", "The values leave out spin–orbit coupling.", "The remaining notes are on the crystal's structure and ground state.", "The gap in r²SCAN+rVV10 is typically 20 to 30% too narrow, by our tests.", "With spin–orbit coupling a gap in r²SCAN+rVV10 is usually too narrow, so it needn't be nearer the real one than the gap without."], "values": {"mean_charges_e": {"Na": 0.85, "Zr": 2.02, "Te": -1.23, "Se": -1.25}, "mean_basin_volumes_Å3": {"Na": 9.6, "Zr": 14.1, "Te": 45.7, "Se": 37.9}}, "structure": {"cell": {"a": 7.047, "b": 12.486, "c": 7.459, "beta": 109.27}, "sites": [["Na", "2a", 0, 0, 0], ["Na", "2d", 0, 0.5, 0.5], ["Na", "4g", 0, 0.331, 0], ["Zr", "4h", 0, 0.1801, 0.5], ["Te", "4i", 0.2259, 0, 0.7325], ["Se", "8j", 0.2421, 0.1799, 0.2801]], "relaxed_in": "r²SCAN+rVV10", "starting_structure": "a calculated one, made by putting other elements into a structure from the Materials Project or the Crystallography Open Database and relaxing it with the learned potential PET-OMat"}, "ground_state": {"method": "r²SCAN+rVV10", "program": "our DFT code", "energy_above_hull_meV_per_atom": 16, "magnetic_order": "none"}, "run_times": {"this_property": ["Our DFT code, r²SCAN+rVV10 single point with Bader charges (12 atoms, 135 k-points): 18 s on 16 vCPUs (Intel Xeon)."]}}